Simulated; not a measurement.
{"formula": "PtGa2Al6", "space_group": "Immm", "property": "optical response and colour of a metal", "method": {"name": "r²SCAN", "program": "dft", "known_error": "In our tests on 21 metals, its reflectance near 633 nm missed the measured one by 4 percentage points in the median, but by 19 to 28 in copper, TiN and AuAl₂, and in an earlier test by 38 in VN."}, "notes": ["The spectrum is that of independent particles, without local fields or spin–orbit coupling. The free electrons' damping isn't calculated, but taken as 0.1 eV. The transitions between bands are smeared by 0.1 eV, and their lifetimes, which would smooth peaks and dips, are left out.", "A reflectance is a flat surface's at normal incidence, and the colour is that of its mirror reflection in daylight. They and ε are means over polarisations. The film is free-standing and has that mean ε, and the sunlight is AM1.5G. The sphere is far smaller than the wavelength, and a value for a range is a mean over photon energy.", "The lowest plasmon is taken as the first energy at which ε₁ rises through zero with an ε₂ under 2, or under 5 if that zero is sharp. The strongest peak of energy loss can lie far higher. Over 8 eV ε₁ often grazes zero, so the plasmon can be many eV wide, and another zero could have counted. Its energy hasn't been tested against measurement."], "values": {"unscreened_plasma_energy_of_free_electrons_eV": 4.79, "least_unscreened_plasma_energy_over_polarisations_eV": 4.15, "polarisation_of_plasmon_and_onset": "along a", "lowest_plasmon_eV": 15.58, "interband_onset_eV": null, "reflectance_percent": {"450 nm": 70, "550 nm": 58, "633 nm": 51, "650 nm": 50}, "permittivity_at_633_nm": {"ε1": 22, "ε2": 21}, "interband_ε2": {"0.5 eV": 45, "0.75 eV": 24, "1 eV": 16, "1.25 eV": 18, "1.5 eV": 16, "2 eV": 22, "3 eV": 28, "5 eV": 5.5}, "colour_CIELAB": {"L*": 81, "a*": -1, "b*": -10, "C*": 10}, "sunlight_absorbed_by_an_opaque_piece_percent": 42, "daylight_through_a_10_nm_film_percent": 12, "width_of_hyperbolic_range_eV": 0.0, "absorption_of_a_small_sphere_in_water_um2_per_um3": {"400 to 700 nm": 6.0, "700 to 1350 nm": 5.5}, "mean_interband_ε2_from_800_to_2500_nm": 21}, "structure": {"cell": {"a": 4.3, "b": 5.915, "c": 12.646}, "sites": [["Pt", "2a", 0, 0, 0], ["Ga", "4i", 0, 0, 0.332], ["Al", "4h", 0, 0.2629, 0.5], ["Al", "8l", 0, 0.2479, 0.1614]], "relaxed_in": "r²SCAN", "starting_structure": "a calculated one from the Alexandria database"}, "ground_state": {"method": "r²SCAN", "program": "dft", "energy_above_hull_meV_per_atom": 24, "magnetic_order": "none"}, "notes_on_the_results": {"notes": ["The free electrons' plasma energy is 4.79 eV (5.6 along a, 4.5 along b and 4.1 along c). The plasmon is given for light polarised along a, where the crystal conducts best. That polarisation's ε₁ first rises through zero at 1.50 eV, but with an ε₂ of 20 that is too damped to count as a plasmon. The lowest zero that is sharp, or has little loss, is the plasmon at 15.58 eV.", "Up to 8 eV, the mean ε₂ of the transitions between bands has a local peak of 49 at 2.6 eV. For light polarised along a, the ε₂ of the transitions between bands is already over 1 at 0.3 eV, the lowest energy that is looked at, so no onset is given. A clear window, in which it stays under 1 just above the plasmon, is looked for only where the plasmon lies under 5 eV.", "At 633 nm, depending on the polarisation, it reflects 52% along a, 52% along b and 50% along c, a contrast of 3 points by the unrounded values.", "Between 0.5 and 5 eV, a small sphere of it in water absorbs with its most prominent peak at 1.51 eV, where its cross-section for each volume is 6.2 μm² per μm³ and ε is 0.17 + 20i for the polarisation that absorbs most. By 5 eV that cross-section has risen further, to 59. The sphere's plasmon needs ε₁ near −3.5 and a small ε₂.", "From 0.95 eV to 1.50 eV, ε₁ is negative for one polarisation and positive for another, and that is the widest of several such stretches. But to count as hyperbolic it has to be larger in size than ε₂ in both, and no such range is 0.05 eV wide. Within that stretch it comes nearest at 1.11 eV, where ε is −12 + 22i along a, 5.2 + 14i along b and 8.5 + 16i along c."]}, "run_times": {"this_property": ["r²SCAN single point with independent-particle optics (9 atoms, 432 k-points, 86 bands, k·p interpolation between the k-points): 85 s on 4 vCPUs (AMD EPYC)."]}}